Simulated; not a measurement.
{"formula": "Ag3Au4Al2", "space_group": "C2/m", "property": "Bader charges", "method": {"name": "r²SCAN, with Bader's analysis of the density", "program": "our DFT code", "known_error": "In our tests on over 100 crystals, our DFT code's and VASP's mean charges of an element differed by 0.01 e in the median, and by about 0.3 e at most, in perchlorates, where our DFT code's match a calculation with all the electrons."}, "notes": ["Sites are numbered by element in the order of the structure's list, and are given only where an element's atoms differ by 0.05 e or more.", "A Bader charge is not an oxidation state: in a salt it's usually smaller, and in an alloy it also counts how the atoms share the space.", "Our own script averages the atoms' charges, and gives any maximum of the density on a bond between two like atoms of a non-metal or metalloid to those atoms.", "Electrons between the atoms, as in an electride, count as an atom's unless the density has a maximum there.", "The values leave out spin–orbit coupling."], "values": {"mean_charges_e": {"Ag": -0.05, "Au": -0.84, "Al": 1.76}, "charges_of_unlike_sites_e": {"Au1": -0.89, "Au2": -0.8}, "mean_basin_volumes_Å3": {"Ag": 17.2, "Au": 21.3, "Al": 7.7}}, "structure": {"cell": {"a": 9.586, "b": 3.523, "c": 9.447, "beta": 107.18}, "sites": [["Ag", "2a", 0, 0, 0], ["Ag", "4i", 0.3417, 0, 0.4477], ["Au", "4i", 0.0147, 0, 0.3131], ["Au", "4i", 0.3103, 0, 0.1204], ["Al", "4i", 0.3239, 0, 0.7656]], "relaxed_in": "r²SCAN", "starting_structure": "a calculated one from the Alexandria database"}, "ground_state": {"method": "r²SCAN", "program": "our DFT code", "energy_above_hull_meV_per_atom": 54, "magnetic_order": "none"}, "run_times": {"this_property": ["Our DFT code, r²SCAN single point with Bader charges (9 atoms, 675 k-points): 16 s on 16 vCPUs (AMD EPYC)."]}}